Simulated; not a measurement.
{"formula": "Ca4Ti3O10", "space_group": "Pbca", "property": "vacancy", "of": {"defect": "O vacancy", "site": ["O", "8c", 0.0736, 0.5175, 0.5704], "charge": 0}, "method": {"name": "r²SCAN supercell, relaxed in a fixed cell", "program": "dft", "known_error": "In 25 pure metals the vacancy's energy was 0.3 eV from the measured one on average and up to 1.1 eV off, and O's in twelve oxides 0.8 eV and up to 1.9; no alloy or metallic compound was checked, and of magnetic compounds only two oxides, whose O vacancies were 0.3 and 0.9 eV too high."}, "notes": ["Those differ slightly, which adds to the error of any difference between the runs, and can by itself fail a check.", "It is in a supercell of 272 atoms that repeats every 10.9 Å.", "In the compound the chemical potential of O is at most its element's, and wherever it is lower, the vacancy costs less by as much.", "This functional tends to spread electrons that may really be localised, with a distortion and a deep level, and no starting structure was made to localise a single one.", "Only the neutral defect was calculated, though in a crystal with a gap a charged one may cost less.", "An element's sites are numbered in the order in which the structure lists them.", "The remaining notes are on the crystal's structure and ground state.", "The gap in r²SCAN is typically 20 to 30% too narrow, by our tests."], "caution": "Some of these results are doubtful; see the notes after them.", "structure": {"cell": {"a": 5.392, "b": 5.453, "c": 27.007}, "sites": [["Ca", "8c", 0.0056, 0.0391, 0.4304], ["Ca", "8c", 0.0073, 0.5408, 0.7949], ["Ti", "4a", 0, 0, 0], ["Ti", "8c", 0.0005, 0.0082, 0.8578], ["O", "8c", 0.0644, 0.5193, 0.2877], ["O", "8c", 0.0736, 0.5175, 0.5704], ["O", "8c", 0.2104, 0.7125, 0.1512], ["O", "8c", 0.2107, 0.7081, 0.8692], ["O", "8c", 0.2093, 0.7095, 0.9891]], "relaxed_in": "r²SCAN", "starting_structure": "a calculated one from the Materials Project"}, "values": {"formation_energy_with_its_atom_put_in_its_element_eV": 5.39, "the_same_with_no_atom_moved_eV": 6.59, "element_as": "O₂ molecules", "change_of_net_moment_muB": 0.1}, "ground_state": {"method": "r²SCAN", "program": "dft", "energy_above_hull_meV_per_atom": 7, "magnetic_order": "none"}, "notes_on_the_results": {"notes": ["Of the sites that DFT relaxed, the cheapest is O2.", "Relaxing moves the nearest atoms: 2 Ti by 0.22 Å outwards.", "The crystal's gap in r²SCAN is 2.87 eV, and the vacancy leaves 2.0 electrons in the conduction band or near it. Electrons or holes crowd the band of so small a cell, and an estimate of that, 0.12 eV, has been taken off the energy. Even so, the vacancy's energy can lie 0.5 eV from a lone one's.", "A learned potential (PET-OMat) gave DFT its first guesses, and found no other low minimum by pushing the atoms around this vacancy. Also relaxed: O5, 0.11 eV higher (its largest move is O's 0.27 Å and its highest filled level lies about 2.9 eV above the valence band); O3, 0.35 eV higher (its largest move is O's 0.67 Å, its shortest new contact is Ca–O at 2.46 Å and its highest filled level lies about 2.8 eV above the valence band); O1, 0.54 eV higher (its largest move is O's 0.36 Å, its shortest new contact is Ca–O at 2.63 Å and its highest filled level lies about 2.8 eV above the valence band); O4, 0.55 eV higher."]}, "run_times": {"this_property": ["Choice of a supercell: 2 s on 16 vCPUs (Intel Xeon).", "The learned potential PET-OMat, relaxations of a supercell with a vacancy (271 atoms, 5 defect positions): 10 min on 16 vCPUs (AMD EPYC).", "r²SCAN relaxation in a fixed cell, 9 runs (271 atoms, 3 k-points): from 3.2 min (5 steps) to 8.8 min (spin-polarised, 2 steps) on 16 vCPUs, summing to 42 min.", "r²SCAN relaxation in a fixed cell, 6 runs (3 k-points): from 8 s (271 atoms, 6 steps) to 14 s (271 atoms, 11 steps) on one H100 GPU, summing to 63 s.", "r²SCAN single point, 14 runs: from 83 s (68 atoms, 36 k-points) to 14 min (271 atoms, 3 k-points, spin-polarised) on 16 vCPUs, summing to 95 min.", "r²SCAN single point, 7 runs (271 atoms, 3 k-points, spin-polarised): 9 to 17 s each on one H100 GPU, summing to 87 s.", "r²SCAN single point (68 atoms, 12 k-points): 26 s on 4 vCPUs (Intel Xeon 6975P-C).", "r²SCAN single point, 2 runs (271 atoms, 9 k-points, spin-polarised): 9.8 to 11 min each on 32 vCPUs (AMD EPYC).", "r²SCAN single point (271 atoms, 3 k-points, spin-polarised): 62 min on 16 vCPUs (AMD EPYC).", "Together these used 67 vCPU-hours and 2.5 min of an H100.", "Its runs, timed or not, include those on the perfect crystal, but not any shared ones behind its element's energy."]}}